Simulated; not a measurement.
{"formula": "ZnGeO3", "space_group": "Pnma", "property": "dielectric response", "method": {"name": "r²SCAN perturbation theory, at 0 K", "program": "dft", "known_error": "In our tests against measurements, in r²SCAN, electronic permittivities of main-group and closed-shell compounds were typically 4% too high (65 crystals)."}, "notes": ["The indices and the reflectance, at normal incidence, hold well below the gap and above the vibrations, and the polarisability is by Clausius and Mossotti's relation. A single permittivity is a mean over directions, and the single index and the reflectance follow from the mean electronic permittivity. The principal indices are listed lowest first, and the birefringence is their spread.", "Tensors have x along a and y in the plane of a and b, and a Born tensor is that of the atom at its site's listed position, with a row for each direction of the field. An element's sites are numbered in the structure's order.", "The listed frequencies are harmonic, at Γ and transverse, with each degenerate set given once. Stability away from Γ wasn't calculated.", "The remaining notes are on the crystal's structure and ground state.", "The gap in r²SCAN is typically 20 to 30% too narrow, by our tests."], "caution": "Some of these results are doubtful; see the notes after them.", "structure": {"cell": {"a": 5.073, "b": 7.314, "c": 4.992}, "sites": [["Zn", "4c", 0.0392, 0.25, 0.4952], ["Ge", "4a", 0, 0, 0], ["O", "4c", 0.4418, 0.25, 0.6141], ["O", "8d", 0.191, 0.5608, 0.6849]], "relaxed_in": "r²SCAN", "starting_structure": "a calculated one from the Materials Cloud three-dimensional crystals database, as copied in the data set Massive Atomic Diversity"}, "values": {"static_permittivity": null, "electronic_permittivity": 4.36, "ionic_permittivity": null, "refractive_index": 2.09, "principal_refractive_indices": [2.082, 2.087, 2.095], "birefringence": 0.013, "reflectance_below_the_gap": 0.124, "electronic_polarisability_Å3_per_formula_unit": 5.84, "static_permittivity_tensor": null, "electronic_permittivity_tensor": [[4.39, 0, 0], [0, 4.35, 0], [0, 0, 4.33]], "born_charges_e": [{"site": "Zn", "mean": 2.4, "tensor": [[2.42, 0, 0.13], [0, 2.4, 0], [0.1, 0, 2.38]]}, {"site": "Ge", "mean": 4.28, "tensor": [[4.26, -0.14, -0.2], [-0.2, 4.3, -0.18], [0.22, 0.26, 4.28]]}, {"site": "O1", "mean": -2.22, "tensor": [[-1.82, 0, -0.16], [0, -2.88, 0], [-0.05, 0, -1.96]]}, {"site": "O2", "mean": -2.23, "tensor": [[-2.43, 0.06, 0.5], [0.11, -1.91, 0.04], [0.46, 0.01, -2.35]]}], "infrared_active_frequencies_cm-1": [44, 115, 130, 184, 198, 200, 240, 254, 281, 310, 312, 318, 340, 362, 376, 417, 440, 493, 521, 549, 618, 625, 642, 667, 722], "permittivity_that_each_adds": null, "other_optical_frequencies_cm-1": [130, 130, 138, 159, 160, 186, 190, 191, 197, 237, 253, 285, 307, 322, 323, 344, 402, 436, 441, 470, 483, 497, 501, 539, 558, 561, 582, 606, 672, 695, 757, 759], "highest_polar_longitudinal_frequency_cm-1": 780}, "ground_state": {"method": "r²SCAN", "program": "dft", "energy_above_hull_meV_per_atom": 100, "magnetic_order": "none"}, "notes_on_the_results": {"notes": ["The static permittivity is too unsure to count as a result. It rests on a polar vibration so soft, at 44 cm⁻¹, that a small error in the forces would change it by more than a fifth. As calculated, the static permittivity would be 18.3 along a, 150 along b and 16.3 along c, with a mean of 61.5. The polar vibrations' mean frequency, weighted by what each adds and taken over inverse squares, is only roughly 50 cm⁻¹.", "The lowest optical vibration's kinetic energy is 65% O, 21% Zn and 14% Ge, and the highest one's 100% O.", "The structure's symmetry forbids piezoelectricity.", "The remaining notes are on the crystal's structure and ground state.", "Another structure of this formula, one from the Materials Project in space group R-3, lies 84 meV per atom below the crystal."]}, "run_times": {"this_property": ["r²SCAN DFPT Γ-point phonons, permittivity and Born charges with their ground state (20 atoms, 90 k-points, 480-point k-mesh for the field's response in a reduced basis): 7.3 min on 16 vCPUs (AMD EPYC)."]}}